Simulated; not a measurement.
{"formula": "CaY2S4", "space_group": "Pnma", "property": "point defect", "of": {"defect": "interstitial S"}, "method": {"name": "HSE06 supercell at one k-point, with the atoms held where r²SCAN left them after a search in PBEsol, and corrected for its size", "program": "VASP 6.6.1, with our DFT code for the band gap and the permittivities, and pydefect 0.10.1 for the correction"}, "notes": ["Charges from 0 to −2 were calculated, in a supercell of 84 atoms whose images lie 11.7 Å apart. There, at one mean-value k-point, away from Γ, VASP relaxed nine defect structures with PBEsol, and then, with r²SCAN, the best at each charge that the defect held. A relaxation stops, often at its first step in the second functional, once it is predicted to gain under 4 meV more in the first or 8 meV in the second, and that gain is counted. One that runs out of steps may have up to 50 meV left. The size correction (after Kumagai and Oba) uses a static permittivity of 14.3 to 15.5 by axis.", "Only its likeliest places were calculated, so a lower one may have been missed. Only the nearest neighbours are listed, so longer bonds may be left out.", "The remaining notes are on the crystal's structure and ground state.", "The gap in r²SCAN is typically 20 to 30% too narrow, by our tests."], "caution": "Some of these results are doubtful; see the notes after them.", "structure": {"cell": {"a": 12.997, "b": 3.898, "c": 13.133}, "sites": [["Ca", "4c", 0.1298, 0.25, 0.0819], ["Y", "4c", 0.3541, 0.25, 0.2967], ["Y", "4c", 0.3917, 0.25, 0.9168], ["S", "4c", 0.0288, 0.25, 0.8824], ["S", "4c", 0.2442, 0.25, 0.4744], ["S", "4c", 0.2821, 0.25, 0.737], ["S", "4c", 0.4672, 0.25, 0.1173]], "relaxed_in": "r²SCAN", "starting_structure": "a calculated one from the Materials Project"}, "values": {"host_band_gap_eV": 2.47, "stable_charges": [0, -2], "further_charges_may_be_stable": true, "transition_levels": [{"charges": "0/-2", "above_valence_band_eV": 2.2, "below_conduction_band_eV": 0.26}]}, "ground_state": {"method": "r²SCAN", "program": "our DFT code", "energy_above_hull_meV_per_atom": 0, "magnetic_order": "none"}, "notes_on_the_results": {"notes": ["VASP then ran HSE06 on four of the defect's structures and on the perfect cell, with the atoms held. Those are the states that were stable in r²SCAN or might become so, and the hybrid hasn't tested any other charge. The valence-band top is the perfect cell's highest level, moved by r²SCAN's step from its k-point to the true top, and the gap of 2.5 eV is HSE06's by our DFT code.", "As the Fermi level rises through the gap, the defect's charge goes from 0 to −2. (0/−2) lies 2.20 eV above the valence-band top and 0.26 eV below the conduction-band bottom. It takes more than one electron at once (negative U), and there the charge −1 lies 0.34 eV higher. No positive state was found to be stable in the gap.", "Counting from the valence-band top, the study from r²SCAN's energies, in the same gap, has (0/−2) at 2.17 eV.", "At a charge of −2, it has 1 Ca at 2.64 Å, 3 Y at 2.65 Å and 5 S at 2.81 to 3.22 Å. At a charge of 0, it has 1 S at 2.12 Å, and one S atom has moved 0.9 Å away from it.", "No run was made at a positive charge, since the search stops where PBEsol shows no level of the defect's own for more holes, so such a state isn't ruled out. That near the conduction-band bottom, and at so high a charge, (0/−2) may not lie in the gap at all, given the error of the correction for the cell's size.", "HSE06 often makes so wide a gap too narrow, by a few tenths of an eV or, in the widest, by over 2 eV, so levels may lie further from one edge or both than is given, and one just inside the true gap may be missed.", "The remaining notes are on the crystal's structure and ground state.", "Learned potentials relaxed some other structures of this formula and put them higher, and DFT didn't calculate them, so one may still be lower."], "on_the_method": {"known_error": "This sort of defect wasn't checked systematically, but donors' levels deeper than 0.1 eV were 0.3 eV from measured ones on average, and anion vacancies' 0.5 eV."}}, "run_times": {"this_property": ["Our DFT code, r²SCAN single point (28 atoms, 20 k-points): 20 s on 4 vCPUs (AMD EPYC).", "Our DFT code, HSE06 single point (28 atoms, 24 k-points): 3.9 min on 32 vCPUs (AMD EPYC).", "Our DFT code, r²SCAN single point with band energies (28 atoms, 32 k-points, bands at 4 k-points): 10 s on 16 vCPUs (AMD EPYC).", "Our DFT code, r²SCAN DFPT Γ-point phonons, permittivity and Born charges with their ground state (28 atoms, 24 k-points, further k-points of its own for the field's response): 3.6 min on 16 vCPUs (AMD EPYC).", "pydefect, finite-size charge corrections, 18 runs: 2 to 8 s each on 4 vCPUs, summing to 63 s.", "Its runs, timed or not, include those on the perfect crystal, and the semilocal search for the defect's structures."]}}